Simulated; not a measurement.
{"formula": "Ni7SbAs2", "space_group": "I4/mmm", "property": "Bader charges", "method": {"name": "r²SCAN, with Bader's analysis of the density", "program": "our DFT code", "known_error": "In our tests on over 100 crystals, our DFT code's and VASP's mean charges of an element differed by 0.01 e in the median, and by about 0.3 e at most, in perchlorates, where our DFT code's match a calculation with all the electrons."}, "notes": ["Sites are numbered by element in the order of the structure's list, and are given only where an element's atoms differ by 0.05 e or more.", "A Bader charge is not an oxidation state: in a salt it's usually smaller, and in an alloy it also counts how the atoms share the space.", "Our own script averages the atoms' charges, and gives any maximum of the density on a bond between two like atoms of a non-metal or metalloid to those atoms.", "Electrons between the atoms, as in an electride, count as an atom's unless the density has a maximum there.", "The values leave out spin–orbit coupling."], "values": {"mean_charges_e": {"Ni": 0.04, "Sb": 0.25, "As": -0.28}, "charges_of_unlike_sites_e": {"Ni1": -0.05, "Ni2": 0.16, "Ni3": 0.01}, "mean_basin_volumes_Å3": {"Ni": 11.7, "Sb": 16.9, "As": 15.2}}, "structure": {"cell": {"a": 3.801, "c": 17.921}, "sites": [["Ni", "2a", 0, 0, 0], ["Ni", "4d", 0, 0.5, 0.25], ["Ni", "8g", 0, 0.5, 0.0987], ["Sb", "2b", 0, 0, 0.5], ["As", "4e", 0, 0, 0.173]], "relaxed_in": "r²SCAN", "starting_structure": "a calculated one from the Alexandria database"}, "ground_state": {"method": "r²SCAN", "program": "our DFT code", "energy_above_hull_meV_per_atom": 20, "magnetic_order": "none"}, "run_times": {"this_property": ["Our DFT code, r²SCAN single point with Bader charges (10 atoms, 675 k-points): 32 s on 4 vCPUs (AMD EPYC)."]}}